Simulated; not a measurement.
{"formula": "RhPtSb6", "space_group": "C2/m", "property": "Mössbauer parameters", "of": {"nucleus": "121Sb"}, "method": {"name": "r²SCAN+rVV10", "program": "dft", "known_error": "In our tests its isomer shifts missed 16 measured ones by 0.5 mm/s on average, and its quadrupole couplings missed 83 measured ones of various elements, three of them Sb's, by 10% in the median."}, "notes": ["The parameters are for atoms at rest. Velocities are for the γ ray of 37.13 keV. The coupling is eQVzz, for the ground level's tabulated quadrupole moment Q of −543 mb (Stone, IAEA, INDC(NDS)-0833, 2021). A site's number counts its element's sites in the structure's order.", "The isomer shift is against InSb, from the density at the nucleus by a straight line that is fitted to the measured shifts of 16 sites. In our tests that line put InSb itself at +0.47 mm/s, and not at zero. How well it ranks similar crystals hasn't been tested.", "Spin–orbit coupling is left out, which can move the gradients at and beside Pt and Sb. In our tests it moved some heavy elements' by next to nothing, and Bi's in Bi₂Se₃ by over half.", "Where the asymmetry is near 1, the signs and Vzz's axis say little."], "values": {"sites": {"Sb1": {"isomer_shift_mm_per_s": -1.18, "quadrupole_coupling_mm_per_s": -2.69, "Vzz_1e21_V_per_m2": 6.14, "asymmetry": 0.95, "Vzz_axis": "along a"}, "Sb2": {"isomer_shift_mm_per_s": -0.77, "quadrupole_coupling_mm_per_s": 7.62, "Vzz_1e21_V_per_m2": -17.4, "asymmetry": 0.72, "Vzz_axis": "along b"}, "Sb3": {"isomer_shift_mm_per_s": -0.96, "quadrupole_coupling_mm_per_s": 5.69, "Vzz_1e21_V_per_m2": -13.0, "asymmetry": 0.63, "Vzz_axis": "towards a neighbouring Rh"}, "Sb4": {"isomer_shift_mm_per_s": -0.95, "quadrupole_coupling_mm_per_s": 5.63, "Vzz_1e21_V_per_m2": -12.8, "asymmetry": 0.65, "Vzz_axis": "at 12° to its shortest bond (to Rh)"}}, "mean_isomer_shift_mm_per_s": -0.96}, "structure": {"cell": {"a": 13.237, "b": 9.375, "c": 9.369, "beta": 134.94}, "sites": [["Rh", "4e", 0.25, 0.25, 0], ["Pt", "4f", 0.25, 0.25, 0.5], ["Sb", "4i", 0.1544, 0, 0.3072], ["Sb", "4i", 0.1629, 0, 0.0086], ["Sb", "8j", 0.0034, 0.3463, 0.8448], ["Sb", "8j", 0.1536, 0.1587, 0.6571]], "relaxed_in": "r²SCAN+rVV10", "starting_structure": "a calculated one from the Alexandria database"}, "ground_state": {"method": "r²SCAN+rVV10", "program": "dft", "energy_above_hull_meV_per_atom": 58, "magnetic_order": "none"}, "notes_on_the_results": {"notes": ["By Löwdin's projections, Sb2's valence shell holds 1.69 s and 3.24 p electrons, of which the p orbital along the axis of Vzz holds 1.18 electrons, and the two across it 1.03 each on average; Sb3's valence shell holds 1.71 s and 3.24 p electrons, of which the p orbital along the axis of Vzz holds 1.16 electrons, and the two across it 1.04 each on average; Sb4's valence shell holds 1.71 s and 3.24 p electrons, of which the p orbital along the axis of Vzz holds 1.16 electrons, and the two across it 1.04 each on average. These counts move charge from anions to cations, so they compare only between sites with like neighbours, and to about 0.03 electron. In our tests an imbalance of under 0.2 electron followed the gradient poorly. In a few test crystals an s electron was worth about −19 mm/s of shift, and a p electron +1."]}, "run_times": {"this_property": ["r²SCAN+rVV10 single point with electric field gradients, 2 runs (16 atoms): 20 s (6×6×6 k-mesh) and 36 s (500 k-points) on 16 vCPUs (AMD EPYC).", "r²SCAN+rVV10 single point (16 atoms, 6×6×6 k-mesh): 43 s on 16 vCPUs (AMD EPYC).", "Together these used 26 vCPU-minutes."]}}